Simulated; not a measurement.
{"formula": "CsPb(BF4)3", "space_group": "Cm", "property": "electric field gradients and quadrupole couplings", "method": {"name": "r²SCAN", "program": "dft", "known_error": "In our tests on 74 crystals, 83 quadrupole couplings of various elements lay typically 10% from the measured ones, and within 25% four times in five, though small ones can be far off."}, "notes": ["The gradients are for atoms at rest. Vzz is the tensor's principal value of largest size. A coupling is the size of eQVzz/h, for the isotope's tabulated quadrupole moment Q (Stone, IAEA, INDC(NDS)-0833, 2021). A site's number counts its element's sites in the structure's order.", "Spin–orbit coupling is left out, which can move the gradients at and beside Pb. In our tests it moved some heavy elements' by next to nothing, and Bi's in Bi₂Se₃ by over half.", "We haven't compared a gradient at Pb with measurement, so the known error doesn't cover it.", "The remaining notes are on the crystal's structure and ground state.", "Without spin–orbit coupling, the gap in r²SCAN of a halide of Tl or Pb is typically about 10% too narrow.", "With spin–orbit coupling a gap in r²SCAN is usually too narrow, so it needn't be nearer the real one than the gap without."], "caution": "The crystal's structure or ground state is in some doubt; see the notes after the results.", "structure": {"cell": {"a": 8.953, "b": 9.473, "c": 6.595, "beta": 99.31}, "sites": [["Cs", "2a", 0.0258, 0, 0.1302], ["Pb", "2a", 0.5681, 0, 0.5573], ["B", "2a", 0.4392, 0, 0.9731], ["B", "4b", 0.3423, 0.2792, 0.5112], ["F", "2a", 0.2858, 0, 0.9057], ["F", "2a", 0.466, 0, 0.19], ["F", "4b", 0.0086, 0.3807, 0.9005], ["F", "4b", 0.3069, 0.3416, 0.6914], ["F", "4b", 0.306, 0.136, 0.5018], ["F", "4b", 0.2578, 0.3503, 0.3435], ["F", "4b", 0.4973, 0.2912, 0.5045]], "relaxed_in": "r²SCAN", "starting_structure": "a calculated one from the Alexandria database"}, "values": {"sites": {"Cs": {"Vzz_1e21_V_per_m2": -5.99, "asymmetry": 0.32, "isotope": "133Cs", "quadrupole_coupling_size_MHz": 0.497, "highest_NQR_line_MHz": 0.105}, "Pb": {"Vzz_1e21_V_per_m2": 4.64, "asymmetry": 0.38}, "B1": {"Vzz_1e21_V_per_m2": -0.39, "asymmetry": 0.45, "Vzz_axis": "towards a neighbouring F", "isotope": "11B", "quadrupole_coupling_size_MHz": 0.387, "highest_NQR_line_MHz": 0.2}, "B2": {"Vzz_1e21_V_per_m2": 0.111, "asymmetry": 0.55, "Vzz_axis": "at 88° to its shortest bond (to F)", "isotope": "11B", "quadrupole_coupling_size_MHz": 0.109, "highest_NQR_line_MHz": 0.057}, "F1": {"Vzz_1e21_V_per_m2": 14.8, "asymmetry": 0.0}, "F2": {"Vzz_1e21_V_per_m2": 16.0, "asymmetry": 0.06}, "F3": {"Vzz_1e21_V_per_m2": 13.5, "asymmetry": 0.32}, "F4": {"Vzz_1e21_V_per_m2": 14.0, "asymmetry": 0.21}, "F5": {"Vzz_1e21_V_per_m2": 13.5, "asymmetry": 0.23}, "F6": {"Vzz_1e21_V_per_m2": 13.4, "asymmetry": 0.2}, "F7": {"Vzz_1e21_V_per_m2": 13.5, "asymmetry": 0.17}}}, "ground_state": {"method": "r²SCAN", "program": "dft", "energy_above_hull_meV_per_atom": 18, "magnetic_order": "none"}, "notes_on_the_results": {"notes": ["By Löwdin's projections, B1's p orbital along the axis of Vzz holds 0.52 electrons, and the two across it 0.51 each on average; B2's p orbital along the axis of Vzz holds 0.51 electrons, and the two across it 0.52 each on average. These counts move charge from anions to cations, so they compare only between sites with like neighbours, and to about 0.03 electron. In our tests an imbalance of under 0.2 electron followed the gradient poorly.", "The remaining notes are on the crystal's structure and ground state.", "The crystal's relaxation moved far from the starting structure.", "Started from a learned potential's guess instead, DFT relaxes the crystal into another form, with space group Cm and 15.86 Å³ per atom, which is 7 meV per atom lower, and which the energy above the hull doesn't count."]}, "run_times": {"this_property": ["r²SCAN single point with electric field gradients (17 atoms, 150 k-points): 6 s on 16 vCPUs (AMD EPYC).", "r²SCAN single point (17 atoms, 150 k-points): 7 s on 16 vCPUs (AMD EPYC).", "Together these used 3.5 vCPU-minutes."]}}